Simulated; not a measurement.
{"formula": "FePd3Au2", "space_group": "Cmmm", "property": "band gap", "method": {"name": "HSE06, without phonons or spin–orbit coupling", "program": "dft", "known_error": "In our tests HSE06 closed several narrow gaps, of up to 0.3 eV, and an optical one of 0.75 eV. A zero can also be false where the real crystal has a lower symmetry."}, "notes": ["The remaining notes are on the crystal's structure and ground state.", "r²SCAN can give a metal moments that are too large, or that the real one lacks, and can choose the wrong order."], "structure": {"cell": {"a": 4.104, "b": 12.333, "c": 7.342}, "sites": [["Fe", "4i", 0, 0.16, 0], ["Pd", "4k", 0, 0, 0.2423], ["Pd", "8n", 0, 0.3272, 0.2245], ["Au", "2b", 0.5, 0, 0], ["Au", "2c", 0.5, 0, 0.5], ["Au", "4j", 0, 0.1682, 0.5]], "relaxed_in": "r²SCAN", "starting_structure": "a guess, made by putting other elements into another crystal's structure, and relaxing or resizing it with learned potentials"}, "values": {"band_gap_eV": 0.0}, "ground_state": {"method": "r²SCAN", "program": "dft", "energy_above_hull_meV_per_atom": 0, "band_gap_eV": 0.0, "band_gap_with_spin_orbit_eV": 0.0, "magnetic_order": "ferromagnetic"}, "notes_on_the_results": {"notes": ["Neither spin has a gap at the Fermi level in HSE06.", "HSE06's result is from a start with a U on the d or f orbitals (but none in the result), which ends 2 meV per atom below the usual start, with no atom moved."]}, "run_times": {"this_property": ["HSE06 single point with band energies, 2 runs (12 atoms, 96 k-points, bands at 11 k-points, spin-polarised): 96 to 98 s each on 16 vCPUs (AMD EPYC).", "HSE06 single point (12 atoms, 96 k-points, spin-polarised): 75 s on 16 vCPUs (AMD EPYC).", "Together these used 72 vCPU-minutes."]}}